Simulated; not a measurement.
{"formula": "Tl2Mn2TiTe6", "space_group": "C2/m", "property": "Bader charges", "method": {"name": "r²SCAN+rVV10, with Bader's analysis of the density", "program": "our DFT code", "known_error": "In our tests on over 100 crystals, our DFT code's and VASP's mean charges of an element differed by 0.01 e in the median, and by about 0.3 e at most, in perchlorates, where our DFT code's match a calculation with all the electrons."}, "notes": ["A Bader charge is not an oxidation state: in a salt it's usually smaller, and in an alloy it also counts how the atoms share the space.", "Our own script averages the atoms' charges, and gives any maximum of the density on a bond between two like atoms of a non-metal or metalloid to those atoms.", "Electrons between the atoms, as in an electride, count as an atom's unless the density has a maximum there.", "The values leave out spin–orbit coupling.", "The remaining notes are on the crystal's structure and ground state.", "r²SCAN+rVV10 can give a metal moments that are too large, or that the real one lacks, and can choose the wrong order."], "values": {"mean_charges_e": {"Tl": 0.46, "Mn": 0.95, "Ti": 1.53, "Te": -0.73}, "mean_basin_volumes_Å3": {"Tl": 30.6, "Mn": 13.1, "Ti": 11.2, "Te": 38.2}}, "structure": {"cell": {"a": 6.995, "b": 12.016, "c": 8.19, "beta": 106.33}, "sites": [["Tl", "4g", 0, 0.1623, 0], ["Mn", "4h", 0, 0.3275, 0.5], ["Ti", "2c", 0, 0, 0.5], ["Te", "4i", 0.2713, 0, 0.3058], ["Te", "8j", 0.2344, 0.1632, 0.7017]], "relaxed_in": "r²SCAN+rVV10", "starting_structure": "a calculated one from the Alexandria database"}, "ground_state": {"method": "r²SCAN+rVV10", "program": "our DFT code", "energy_above_hull_meV_per_atom": 47, "magnetic_order": "ferromagnetic"}, "run_times": {"this_property": ["Our DFT code, r²SCAN+rVV10 single point with Bader charges (11 atoms, 288 k-points, spin-polarised): 98 s on 16 vCPUs (Intel Xeon)."]}}